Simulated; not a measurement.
{"formula": "Sc6Pt5Ag", "space_group": "Immm", "property": "orbital make-up of the electronic states", "method": {"name": "r²SCAN, with Löwdin's projections of the states", "program": "our DFT code", "known_error": "In our tests on 61 crystals, our DFT code and VASP agreed within 0.05 eV on a centre and 1 point on a share nine times in ten, but another choice of orbitals often changes a share by 10 to 60% of itself, and typically moves a centre by 0.1 eV, or by 0.3 for an early metal's d and 0.7 for a metal's p."}, "notes": ["Our DFT code projects the states on free atoms' orbitals, made orthogonal by Löwdin's method, and our own script averages over energy, so counts and shares are approximate.", "A shell's centre is the mean energy of the middle 80% of its filled states, over all its element's atoms, and its marks are the means around their 10% and 90% points. Its count includes its share of the bonds, so a formally empty shell has one too.", "Energies are from the Fermi level, and states are counted down to −12 eV, or −17 for Sc 3d. A shell may have gaps between its marks, so its centre is a mean and needn't be a level. Weight in a distant band can pull a mark far out, and the centre too.", "Densities of states are of both spins, and are converged to about 5%, except beside narrow peaks and in dips. Those at the Fermi level are averaged over about 0.1 eV, so beside a steep edge they take in its tail.", "The rest of the states lies in shells that aren't named, such as most elements' outer s, or in no orbital, as between the atoms. Most metals' empty p shells aren't projected on, so their neighbours' counts and shares take in part of that weight.", "The d shell of Sc is wide enough to take in part of the neighbours' states, so its weight in the filled states and at the Fermi level can be too high.", "These states are calculated without spin–orbit coupling, which would split Pt 5d."], "values": {"filled_shells": {"Sc 3d": {"electrons_per_atom": 1.8, "centre_eV": -2.87, "lower_mark_eV": -5.3, "upper_mark_eV": -0.4}, "Pt 5d": {"electrons_per_atom": 9.0, "centre_eV": -3.81, "lower_mark_eV": -4.9, "upper_mark_eV": -2.4}, "Ag 4d": {"electrons_per_atom": 9.7, "centre_eV": -5.62, "lower_mark_eV": -6.0, "upper_mark_eV": -4.3}}, "states_at_the_fermi_level_per_eV_per_atom": 0.64, "mean_states_per_eV_per_atom_in_ranges_from_the_fermi_level": {"−1.5 to 0 eV": 0.44, "−0.3 to 0 eV": 0.52, "0 to 0.3 eV": 0.65, "0 to 1.5 eV": 1.06}, "shares_at_the_fermi_level_percent": {"Sc 3d": 50, "Pt 5d": 17, "Ag 4d": 1, "the rest": 32}, "states_at_the_fermi_level_per_eV_per_atom_of_its_element": {"Sc 3d": 0.64, "Pt 5d": 0.26, "Ag 4d": 0.076}}, "structure": {"cell": {"a": 4.655, "b": 6.641, "c": 13.976}, "sites": [["Sc", "4g", 0, 0.2413, 0], ["Sc", "8l", 0, 0.2546, 0.3307], ["Pt", "2b", 0, 0.5, 0.5], ["Pt", "4i", 0, 0, 0.1717], ["Pt", "4j", 0.5, 0, 0.3406], ["Ag", "2c", 0.5, 0.5, 0]], "relaxed_in": "r²SCAN", "starting_structure": "a calculated one from the Alexandria database"}, "ground_state": {"method": "r²SCAN", "program": "our DFT code", "energy_above_hull_meV_per_atom": 9, "magnetic_order": "none"}, "notes_on_the_results": {"notes": ["Within 1.5 eV of the Fermi level the density of states, per eV and atom and averaged over about 0.1 eV, is highest (1.62) at +1.25 eV. Within 1.5 eV of the Fermi level it is lowest (0.32) at −1.25 eV."]}, "run_times": {"this_property": ["Our DFT code, r²SCAN single point with density of states (12 atoms, 8×8×8 k-mesh, 15×15×15 k-mesh for the density of states): 65 s on 16 vCPUs (AMD EPYC)."]}}